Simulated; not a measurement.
{"formula": "Ni2Pt3", "space_group": "R-3m", "property": "orbital make-up of the electronic states", "method": {"name": "r²SCAN, with Löwdin's projections of the states", "program": "our DFT code", "known_error": "In our tests on 61 crystals, our DFT code and VASP agreed within 0.05 eV on a centre and 1 point on a share nine times in ten, but another choice of orbitals often changes a share by 10 to 60% of itself, and typically moves a centre by 0.1 eV, or by 0.3 for an early metal's d and 0.7 for a metal's p."}, "notes": ["Our DFT code projects the states on free atoms' orbitals, made orthogonal by Löwdin's method, and our own script averages over energy, so counts and shares are approximate.", "A shell's centre is the mean energy of the middle 80% of its filled states, over all its element's atoms, and its marks are the means around their 10% and 90% points. Its count includes its share of the bonds, so a formally empty shell has one too.", "Energies are from the Fermi level, and states are counted down to −12 eV. A shell may have gaps between its marks, so its centre is a mean and needn't be a level. Weight in a distant band can pull a mark far out, and the centre too.", "Densities of states are of both spins, and are converged to about 5%, except beside narrow peaks and in dips. Those at the Fermi level are averaged over about 0.1 eV, so beside a steep edge they take in its tail.", "The rest of the states lies in shells that aren't named, such as most elements' outer s, or in no orbital, as between the atoms. Most metals' empty p shells aren't projected on, so their neighbours' counts and shares take in part of that weight.", "These states are calculated without spin–orbit coupling, which would split Pt 5d.", "The remaining notes are on the crystal's structure and ground state.", "r²SCAN can give a metal moments that are too large, or that the real one lacks, and can choose the wrong order."], "structure": {"cell": {"a": 2.723, "c": 32.347}, "sites": [["Ni", "6c", 0, 0, 0.3987], ["Pt", "3a", 0, 0, 0], ["Pt", "6c", 0, 0, 0.2044]], "relaxed_in": "r²SCAN", "starting_structure": "a calculated one from the Alexandria database"}, "values": {"filled_shells": {"Ni 3d": {"electrons_per_atom": 8.7, "centre_eV": -2.45, "lower_mark_eV": -4.6, "upper_mark_eV": -1.0}, "Pt 5d": {"electrons_per_atom": 9.0, "centre_eV": -3.72, "lower_mark_eV": -6.3, "upper_mark_eV": -1.1}}, "states_at_the_fermi_level_per_eV_per_atom": 0.47, "mean_states_per_eV_per_atom_in_ranges_from_the_fermi_level": {"−1.5 to 0 eV": 1.23, "−0.3 to 0 eV": 0.45, "0 to 0.3 eV": 0.69, "0 to 1.5 eV": 0.63}, "shares_at_the_fermi_level_percent": {"Pt 5d": 59, "Ni 3d": 26, "the rest": 15}, "states_at_the_fermi_level_per_eV_per_atom_of_its_element": {"Ni 3d": 0.3, "Pt 5d": 0.46}}, "ground_state": {"method": "r²SCAN", "program": "our DFT code", "energy_above_hull_meV_per_atom": 0, "magnetic_order": "antiferromagnetic"}, "notes_on_the_results": {"notes": ["Within 1.5 eV of the Fermi level the density of states, per eV and atom and averaged over about 0.1 eV, is highest (2.23) at −1.45 eV. Within 1.5 eV of the Fermi level it is lowest (0.30) at the upper end of that range."]}, "run_times": {"this_property": ["Our DFT code, r²SCAN single point with density of states (10 atoms, 15×15×15 k-mesh, 28×28×28 k-mesh for the density of states, spin-polarised): 2.7 min on 16 vCPUs (AMD EPYC)."]}}